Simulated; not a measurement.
{"formula": "CsIn5S8", "space_group": "C2/m", "property": "effective masses", "method": {"name": "r²SCAN without spin–orbit coupling or phonons, as the bare bands' conductivity masses, averaged over each edge's carriers at 300 K", "program": "The DFT code and BoltzTraP2 26.3.1", "known_error": "In our tests against HSE06 with spin–orbit coupling, r²SCAN's mean masses were 8% off for the electrons of 12 semiconductors and 13% off for the holes of nine, which were mostly too light."}, "notes": ["A carrier's mass is the harmonic mean over directions.", "The distance to the next band is the least at one k-point, among the states within 0.1 eV of the edge.", "Coordinates of k are in the reciprocal axes of the conventional cell.", "The remaining notes are on the crystal's structure and ground state.", "The gap in r²SCAN is typically 20 to 30% too narrow, by our tests."], "values": {"electron_mass_mₑ": 0.22, "electron_masses_by_direction_mₑ": {"along b": 0.19, "at 25° from [10−1]": 0.2, "at 13° from [101]": 0.28}, "electron_density_of_states_mass_mₑ": 0.21, "effective_density_of_conduction_states_at_300_K_per_cm3": 2.4e+18, "conduction_bottom_at": "Γ", "distance_to_the_next_conduction_band_eV": 0.75, "hole_mass_mₑ": 1.4, "hole_masses_by_direction_mₑ": {"at 23° from [10−1]": 0.81, "along b": 1.6, "at 16° from [101]": 3.3}, "hole_density_of_states_mass_mₑ": 3.2, "effective_density_of_valence_states_at_300_K_per_cm3": 1.5e+20, "valence_top_at": "near k = (0.94, 0.27, −0.02)", "distance_to_the_next_valence_band_eV": 0.03}, "structure": {"cell": {"a": 19.189, "b": 3.889, "c": 9.392, "beta": 102.54}, "sites": [["Cs", "2a", 0, 0, 0], ["In", "2d", 0, 0.5, 0.5], ["In", "4i", 0.151, 0, 0.4343], ["In", "4i", 0.2097, 0, 0.84], ["S", "4i", 0.0819, 0, 0.6376], ["S", "4i", 0.2642, 0, 0.3472], ["S", "4i", 0.3331, 0, 0.0174], ["S", "4i", 0.4215, 0, 0.6942]], "relaxed_in": "r²SCAN", "starting_structure": "a calculated one from the Materials Project"}, "ground_state": {"method": "r²SCAN", "program": "dft", "energy_above_hull_meV_per_atom": 1, "magnetic_order": "none"}, "run_times": {"this_property": ["r²SCAN single point with band energies, 6 runs (14 atoms, 24 k-points): from 11 s (bands at 60 k-points) to 29 s (bands at 320 k-points) on 16 vCPUs (AMD EPYC), summing to 1.9 min.", "r²SCAN single point with band energies (14 atoms, 24 k-points, bands at 1 k-point): 11 s on 4 vCPUs (Intel Xeon).", "BoltzTraP2, band interpolation and Boltzmann transport (14 atoms, 10 bands, 739 irreducible k-points): 28 s on 4 vCPUs (AMD EPYC).", "Together these used 32 vCPU-minutes."]}}